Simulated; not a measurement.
{"formula": "BaMnS3", "space_group": "Pnma", "property": "magnetic ordering temperature, exchange couplings and magnons", "method": {"name": "r²SCAN linear response, with a classical Monte Carlo", "program": "The DFT code and UppASD 6.0.2"}, "notes": ["The spins are turned slightly, with all the electrons free to relax, and the energy is mapped on E = −Σ J e·e over pairs of unit vectors, so a positive J favours parallel spins.", "The Curie–Weiss temperature is much rougher than an ordering temperature, and can have the wrong sign where couplings compete.", "A coupling's neighbours are the number of such pairs that an atom of its first site has, on average.", "With the same couplings, quantum spins S would have mean-field and Curie–Weiss temperatures (S + 1)/S times as large as these classical ones.", "The remaining notes are on the crystal's structure and ground state.", "r²SCAN can choose the wrong magnetic order, or give one to a crystal that really has none."], "caution": "Some of these results are doubtful; see the notes after them.", "structure": {"cell": {"a": 5.861, "b": 6.699, "c": 11.489}, "sites": [["Ba", "4c", 0.2414, 0.25, 0.0855], ["Mn", "4c", 0.0651, 0.25, 0.7502], ["S", "4c", 0.32, 0.25, 0.5905], ["S", "8d", 0.1811, 0.5131, 0.3308]], "relaxed_in": "r²SCAN", "starting_structure": "a calculated one from the Open Quantum Materials Database"}, "values": {"neel_temperature_K": 48, "mean_field_temperature_K": 181, "curie_weiss_temperature_K": -187, "model_keeps_the_order": true, "magnon_bandwidth_meV": 34, "mean_spins_with_what_they_induce_μB": {"Mn": 2.91}, "chief_couplings": [{"pair": "Mn–Mn", "distance_Å": 2.93, "neighbours": 2, "spins": "opposed", "J_meV": -20.9}, {"pair": "Mn–Mn", "distance_Å": 6.7, "neighbours": 2, "spins": "opposed", "J_meV": -1.7}, {"pair": "Mn–Mn", "distance_Å": 6.7, "neighbours": 4, "spins": "half opposed", "J_meV": -0.6}, {"pair": "Mn–Mn", "distance_Å": 6.99, "neighbours": 4, "spins": "half opposed", "J_meV": -0.24}]}, "ground_state": {"method": "r²SCAN", "program": "dft", "energy_above_hull_meV_per_atom": 0, "magnetic_order": "antiferromagnetic"}, "notes_on_the_results": {"notes": ["In this calculation it is an insulator.", "All of one atom's couplings add up to: Mn +46.8 meV. In such a sum each counts as positive where it favours this order. The model fades them out between 7 and 14 Å, and each sum is of the faded ones, though the chief couplings are given whole. In the model, parallel spins lie 48 meV per spin above this order, with the structure held.", "This order isn't quite stable in the model, but cooling it in UppASD finds nothing that is lower by a thousandth of its energy.", "In one direction its order has next to no stiffness, since its layers or chains are hardly coupled or since couplings cancel, and a lone layer or chain of such spins never quite orders. So the Monte Carlo's figure is only an estimate: the temperature at which the order spreads across the finite sample that was simulated, or across one of its layers. Whether and where the real crystal orders would depend on its anisotropy and on quantum fluctuations, which are left out.", "The magnons are from linear spin-wave theory without anisotropy, and long waves travel at 15 km/s in the fastest direction and 1.2 in the slowest. But the long waves depend too much on distant couplings for that to be given as a value.", "The response is on a k-mesh of 45 points, with a smearing of 0.05 eV.", "For Cr, Mn, Fe and Ni, r²SCAN's couplings are usually too strong (judging by Alaei et al., arXiv:2504.15764). Classical spins order too low, which partly hides that in the temperature.", "The remaining notes are on the crystal's structure and ground state.", "Without a U, the gap in r²SCAN of a compound with moments on an open d shell can be several times too narrow."]}, "run_times": {"this_property": ["r²SCAN single point (40 atoms, 16 k-points, spin-polarised, light settings): 13 s on 16 vCPUs (AMD EPYC).", "r²SCAN single point with exchange couplings (40 atoms, 45 k-points, spin-polarised): 7.8 min on 16 vCPUs (Intel Xeon).", "UppASD, classical Heisenberg Monte Carlo temperature scan with the model's ground state and spin waves (8 spins and 424 couplings per cell, supercells of some thousands of spins): 4.2 min on 2 vCPUs (AMD EPYC).", "Together these used 2.3 vCPU-hours."]}}